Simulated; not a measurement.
{"formula": "SnPO3F", "space_group": "P2_1/c", "property": "refractive index and optical absorption", "method": {"name": "r²SCAN+rVV10 by independent particles, moved to HSE06's gap, without excitons, local fields, phonons or spin–orbit coupling", "program": "dft", "known_error": "In our tests on 54 crystals with direct gaps over 1.2 eV, it missed the refractive index measured below the gap by 3% on average, while Abbe numbers were about a quarter too high, and absorption near the edge was often only half the measured."}, "notes": ["Local fields would lower the index and the absorption most for light polarised perpendicular to its layers. In our tests on four layered semiconductors, that index less the one within the layers was 0.2 to 0.6 too high, so a large birefringence may be half the real one, and a small one many times too small or of the wrong sign.", "Coordinates of k are in the reciprocal axes of the conventional cell.", "The remaining notes are on the crystal's structure and ground state.", "The gap in r²SCAN+rVV10 is typically 20 to 30% too narrow, by our tests."], "structure": {"cell": {"a": 4.623, "b": 12.443, "c": 6.099, "beta": 98.1}, "sites": [["Sn", "4e", 0.0289, 0.1249, 0.2655], ["P", "4e", 0.4029, 0.6483, 0.8419], ["O", "4e", 0.2132, 0.7302, 0.7071], ["O", "4e", 0.2401, 0.5752, 0.9829], ["O", "4e", 0.3138, 0.1948, 0.5387], ["F", "4e", 0.4998, 0.5718, 0.6614]], "relaxed_in": "r²SCAN+rVV10", "starting_structure": "a calculated one from the Materials Project"}, "values": {"refractive_index_at_long_wavelengths": 1.78, "electronic_permittivity": 3.15, "refractive_index_at_589_nm": 1.81, "refractive_index_at_589_nm_by_polarisation": {"at 28° from c": 1.78, "along b": 1.81, "at 36° from a": 1.84}, "birefringence_at_long_wavelengths": 0.05, "birefringence_at_589_nm": 0.058, "abbe_number": 34, "onset_of_direct_absorption_at_1_per_μm_eV": 5.43, "onset_above_band_gap_eV": 0.97, "onset_of_direct_absorption_at_10_per_μm_eV": 5.75, "direct_absorption_at_589_nm_per_μm": 0, "efficiency_of_an_ideal_solar_cell_0.5_μm_thick_by_direct_absorption_percent": 0.0}, "ground_state": {"method": "r²SCAN+rVV10", "program": "dft", "energy_above_hull_meV_per_atom": 0, "magnetic_order": "none"}, "notes_on_the_results": {"notes": ["Every transition is moved up by 0.77 eV, which makes the least direct gap 4.45 eV, as in HSE06. That is also its band gap.", "The transition across r²SCAN+rVV10's least direct gap, at the zone-boundary point k = (0.5, 0, 0), is forbidden or nearly so: its Kane energy 2|p|²/m is under 0.01 eV. The first transition at that point whose mean Kane energy is 1 eV or more lies 1.16 eV higher.", "Direct absorption that is under 1 per μm, but can still matter in a thick piece, begins at the least direct gap of 4.45 eV.", "Some polarisation reaches 1 per μm at 5.13 eV, and at 5.77 eV all of them do, a spread of 0.65 eV. The first polarisation lies along b and the last at 4° from c, 90° apart.", "Up to 11 eV, the mean ε₂, smoothed, has peaks of 4.1 at 6.3 eV, 4.3 at 7.0 eV and 2.6 at 8.8 eV.", "The onsets share the error of HSE06's gap. In our tests on crystals other than halides to which it gave 4 to 6 eV, HSE06 missed 14 measured band gaps by 0.4 eV on average, nearly always too narrow, and 28 edges of absorption by as much, either way."]}, "run_times": {"this_property": ["HSE06 single point with band energies (24 atoms, 18 k-points, bands at 1 k-point): 22 s on 16 vCPUs (AMD EPYC).", "r²SCAN+rVV10 single point with independent-particle optics, 2 runs (24 atoms, 48 k-points): 18 s (1 k-point for the optics, 43 empty bands) and 3.9 min (74 empty bands) on 16 vCPUs (AMD EPYC).", "Together these used 72 vCPU-minutes."]}}